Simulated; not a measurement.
{"formula": "AgBS2", "space_group": "I-42d", "property": "surface energy and band edges", "of": {"face": "(1 0 3)", "terminations": ["Ag, with S at 0.32 Å beneath it as cut", "S, with B at 0.54 Å beneath it as cut"]}, "method": {"name": "r²SCAN on a slab, with HSE06 for the band edges that are marked so", "program": "dft", "known_error": "In our tests on ten faces, ionisation energies were on average 0.4 eV off in HSE06 and 0.8 in r²SCAN, and up to 1.1 and 1.7 too low (MgO), and seven faces' affinities 0.3 and 0.4 eV off on average, and up to 0.9 and 1.2; the surface energy is untested."}, "notes": ["The band edges are the crystal's own, and leave out the face's states in the gap, which either side may hold.", "The cut breaks 5.9 Ag–S (2.55 Å) and 5.9 B–S (1.95 Å) bonds per nm², for the two new faces together.", "The slab's two sides differ, so its energy and stress are their means, and any pair of numbers is in the order of the terminations.", "The slab is bare and stoichiometric. A learned potential (PET-OMat) chose its cut and starting positions, from which r²SCAN relaxed it, with its middle held. A reconstruction may have been missed.", "The remaining notes are on the crystal's structure and ground state.", "r²SCAN puts Cu's and Ag's filled d levels too high, so such a compound's gap is typically 0.6 to 1.1 eV too narrow, and can close."], "structure": {"cell": {"a": 5.499, "c": 8.539}, "sites": [["Ag", "4a", 0, 0, 0], ["B", "4b", 0, 0, 0.5], ["S", "8d", 0.3397, 0.25, 0.125]], "relaxed_in": "r²SCAN", "starting_structure": "a calculated one from the Alexandria database", "slab": {"atoms": 56, "thickness_A": 17.7, "surface_cell": {"a": 5.5, "b": 9.69, "gamma": 106.5}}}, "values": {"mean_surface_energy_J_per_m2": 0.35, "ionisation_energy_eV": [5.65, 6.18], "electron_affinity_eV": [3.3, 3.83], "ionisation_energy_hse06_eV": [6.1, 6.67], "electron_affinity_hse06_eV": [3.09, 3.66], "empty_surface_states_below_conduction_bottom_eV": 0.42, "mean_tensile_surface_stress_averaged_over_directions_N_per_m": 0.7, "outer_atoms_move_out_from_slab_middle_A": [{"Ag": -0.36}, {"S": 0.08}]}, "ground_state": {"method": "r²SCAN", "program": "dft", "energy_above_hull_meV_per_atom": 44, "magnetic_order": "none"}, "notes_on_the_results": {"notes": ["Another cut of this face gives 0.32 J/m², as the mean of its two sides.", "The remaining notes are on the crystal's structure and ground state.", "The crystal lies 44 meV per atom above another structure of this formula, one built by analogy with a form of NaBS₂, in space group R3c."]}, "run_times": {"this_property": ["The learned potential PET-OMat, first guess at the structure, which DFT may not use (8 atoms): 7 s on 4 vCPUs (AMD EPYC).", "The learned potential PET-OMat, screening and relaxations of candidate slabs, 3 runs (at most 128 atoms): from 2.1 min (1 face) to 5.8 min (14 faces) on 16 vCPUs (AMD EPYC), summing to 10 min.", "r²SCAN relaxation in a fixed cell (24 atoms, 9 k-points, cell with vacuum, 6 steps): 44 s on 4 vCPUs (Intel Xeon 6975P-C).", "r²SCAN relaxation in a fixed cell, 2 runs (cell with vacuum, 6 steps): 26 s (56 atoms, 6 k-points) and 42 s (80 atoms, 4 k-points) on 16 vCPUs (AMD EPYC).", "r²SCAN single point, 5 runs: from 7 s (8 atoms, 120 k-points) to 66 s (56 atoms, 8 k-points, cell with vacuum) on 4 vCPUs, summing to 2.4 min.", "r²SCAN single point (80 atoms, 6 k-points, cell with vacuum): 4 s on one H100 GPU.", "r²SCAN relaxation in a fixed cell, 5 runs (cell with vacuum): from 20 s (40 atoms, 9 k-points, 6 steps) to 86 s (112 atoms, 4 k-points, 7 steps) on 16 vCPUs (AMD EPYC), summing to 3.7 min.", "r²SCAN single point, 11 runs: from 10 s (40 atoms, 6 k-points, cell with vacuum) to 4.5 min (112 atoms, 30 k-points, cell with vacuum) on 16 vCPUs (AMD EPYC), summing to 9.8 min.", "r²SCAN single point, 3 runs: from 12 s (8 atoms, 120 k-points) to 30 s (56 atoms, 3 k-points, cell with vacuum) on 4 vCPUs (AMD EPYC), summing to 62 s.", "r²SCAN single point with band energies, 4 runs (cell with vacuum): from 47 s (56 atoms, 12 k-points, bands at 22 k-points) to 2.4 min (112 atoms, 6 k-points, bands at 14 k-points) on 16 vCPUs (AMD EPYC), summing to 6.0 min.", "r²SCAN single point with band energies (8 atoms, 75 k-points, bands at 1 k-point): 6 s on 4 vCPUs (AMD EPYC).", "HSE06 single point with band energies (8 atoms, 75 k-points, bands at 3 k-points): 12 s on 16 vCPUs (AMD EPYC).", "HSE06 single point, 4 runs (cell with vacuum): from 37 s (24 atoms, 9 k-points) to 2.6 min (80 atoms, 4 k-points) on 16 vCPUs (AMD EPYC), summing to 5.8 min.", "Together these used 10 vCPU-hours and 4 s of an H100.", "These runs were for 4 cuts of its faces together."]}}